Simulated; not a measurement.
{"formula": "C24H16Br4Cu2FeN8", "space_group": "P-1", "property": "refractive index and optical absorption", "method": {"name": "r²SCAN+rVV10 by independent particles, moved to HSE06's gap, without excitons, local fields, phonons or spin–orbit coupling", "program": "dft"}, "notes": ["Local fields would lower the index and the absorption most for light polarised perpendicular to its chains.", "The onsets share the error of HSE06's gap. In our tests on eight compounds of Cr, Fe, Co or Ni without moments, HSE06's gap was always wider than the measured one, by 0.5 to 2.3 eV, about as much as it lay above plain r²SCAN's.", "Coordinates of k are in the reciprocal axes of the conventional cell.", "The remaining notes are on the crystal's structure and ground state.", "r²SCAN+rVV10 puts Cu's and Ag's filled d levels too high, so such a compound's gap is typically 0.6 to 1.1 eV too narrow, and can close."], "caution": "Some of these results are doubtful; see the notes after them.", "values": {"refractive_index_at_long_wavelengths": 1.92, "electronic_permittivity": 3.68, "refractive_index_at_589_nm": 1.99, "refractive_index_at_589_nm_by_polarisation": {"at 22° from a": 1.79, "at 20° from b": 2.02, "at 27° from c": 2.15}, "birefringence_at_long_wavelengths": 0.327, "birefringence_at_589_nm": 0.361, "abbe_number": 15, "onset_of_direct_absorption_at_1_per_μm_eV": 3.18, "onset_above_band_gap_eV": 0.05, "onset_of_direct_absorption_at_10_per_μm_eV": 3.46, "direct_absorption_at_589_nm_per_μm": 0, "efficiency_of_an_ideal_solar_cell_0.5_μm_thick_by_direct_absorption_percent": 2.5}, "structure": {"cell": {"a": 7.65, "b": 8.305, "c": 10.06, "alpha": 88.36, "beta": 90.59, "gamma": 89.23}, "sites": [["Cu", "2i", 0.506, 0.7118, 0.8185], ["Fe", "1a", 0, 0, 0], ["C", "2i", 0.0097, 0.4497, 0.7908], ["C", "2i", 0.0129, 0.674, 0.1161], ["C", "2i", 0.0558, 0.1331, 0.7315], ["C", "2i", 0.0624, 0.4133, 0.6636], ["C", "2i", 0.0834, 0.2523, 0.6348], ["C", "2i", 0.2979, 0.8102, 0.8727], ["C", "2i", 0.2814, 0.1857, 0.1477], ["C", "2i", 0.4133, 0.7259, 0.3775], ["C", "2i", 0.42, 0.5659, 0.3428], ["C", "2i", 0.458, 0.3634, 0.8585], ["C", "2i", 0.4674, 0.8462, 0.2897], ["C", "2i", 0.4683, 0.2009, 0.8319], ["N", "2i", 0.0118, 0.1699, 0.8561], ["N", "2i", 0.1835, 0.8831, 0.9193], ["N", "2i", 0.1674, 0.1152, 0.0991], ["N", "2i", 0.4854, 0.5212, 0.2261], ["H", "2i", 0.0131, 0.426, 0.183], ["H", "2i", 0.052, 0.6507, 0.0156], ["H", "2i", 0.0722, 0.0068, 0.7112], ["H", "2i", 0.0874, 0.508, 0.5904], ["H", "2i", 0.3727, 0.4711, 0.4087], ["H", "2i", 0.4012, 0.4039, 0.9504], ["H", "2i", 0.4235, 0.1125, 0.9045], ["H", "2i", 0.4607, 0.9721, 0.3146], ["Br", "2i", 0.1559, 0.1959, 0.4623], ["Br", "2i", 0.3349, 0.7746, 0.5504]], "relaxed_in": "r²SCAN+rVV10", "starting_structure": "a measured one from the Crystallography Open Database"}, "ground_state": {"method": "r²SCAN+rVV10", "program": "dft", "energy_above_hull_meV_per_atom": 339, "magnetic_order": "none"}, "notes_on_the_results": {"notes": ["The shift to HSE06's gap, of 1.30 eV, is probably set by d or f levels. It would then be false for the other transitions, and this spectrum far from the real one.", "Every transition is moved up by 1.30 eV, which makes the least direct gap 3.16 eV, as in HSE06. The band gap in HSE06 is 3.13 eV, and without phonons nothing is absorbed between the two.", "The transition across r²SCAN+rVV10's least direct gap, at the zone-boundary point k = (0, 0, 0.5), is forbidden or nearly so: its Kane energy 2|p|²/m is under 0.01 eV. The first transition at that point whose mean Kane energy is 1 eV or more lies 2.55 eV higher.", "Some polarisation reaches 1 per μm at 3.16 eV, and at 3.41 eV all of them do, a spread of 0.25 eV. The first polarisation lies at 35° from b and the last at 31° from a, 54° apart. In between, the strongest absorption falls back to 1.7 per μm, at 3.38 eV.", "Up to 10 eV, the mean ε₂, smoothed by 0.1 eV, has peaks of 2.1 at 3.6 eV, 3.9 at 5.7 eV and 5.0 at 6.3 eV.", "Sunlight (AM1.5G) offers 1.2 mA/cm² above the band gap of 3.13 eV, of which a film 500 nm thick on a mirror, with no reflection at its front, absorbs 0.9. With only the radiative loss of a perfect absorber with that gap, a film's efficiency would be 2.5%.", "If this gap lies between the filled and the empty d levels of Fe, HSE06 may overstate it, since in pyrite it sets such levels over 1 eV farther apart than GW does (Zhang and Jiang, 2021, Front. Chem. 9, 747972). The onsets would then be too high, and the index too low.", "The remaining notes are on the crystal's structure and ground state.", "Its volume ends 11% smaller and its cell's a ends 7% shorter than in the measured structure from which it began. The calculation leaves out thermal and zero-point expansion.", "An atom of Fe has a shortest bond of 1.90 Å, against 2.16 in the starting structure. So it may have ended in a lower spin state than the real crystal's, and then the structure, moments and gap aren't the real one's."], "on_the_method": {"known_error": "In our test on pyrite, in which so large a shift was set by d levels, this method put the edge of absorption over 1 eV too high."}}, "run_times": {"this_property": ["HSE06 single point with band energies (55 atoms, 16 k-points, bands at 6 k-points): 50 s on 32 vCPUs (AMD EPYC).", "r²SCAN+rVV10 single point with independent-particle optics (55 atoms, 36 k-points, 268 bands, k·p interpolation between the k-points): 67 s on 16 vCPUs (AMD EPYC).", "r²SCAN+rVV10 single point with independent-particle optics (55 atoms, 36 k-points, 1 k-point for the optics, 79 empty bands): 51 s on 16 vCPUs (AMD EPYC).", "Together these used 58 vCPU-minutes."]}}